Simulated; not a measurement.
{"formula": "LaAgSnTe3", "space_group": "P2_1/m", "property": "infrared spectrum", "method": {"name": "r²SCAN+rVV10, from the harmonic vibrations at Γ and the Born charges, with the response to a field in r²SCAN", "program": "dft", "known_error": "In our tests of r²SCAN on 200 measured infrared and Raman lines of 41 crystals, half of the frequencies were within 1.6% and nine in ten within 7%, soft ones worst, but no intensity was compared with a measurement."}, "notes": ["By symmetry, the optical modes are 12Ag + 6Bg, seen in Raman spectra alone; and 5Au + 10Bu, seen in infrared spectra alone.", "Only a few kinds of bond are examined in naming a mode's motion, so it may also stretch others.", "The lines are at their harmonic, transverse frequencies. Stability away from Γ wasn't calculated. Intensities are areas, averaged over directions and for a mole of the formula as it's written. A relative one has the largest as 100, and is null where symmetry forbids the line. Brackets give the direction of the field that is absorbed. Only the main shares of the kinetic energy are given.", "The values leave out spin–orbit coupling.", "The remaining notes are on the crystal's structure and ground state.", "r²SCAN+rVV10 puts Cu's and Ag's filled d levels too high, so such a compound's gap is typically 0.6 to 1.1 eV too narrow, and can close."], "structure": {"cell": {"a": 9.117, "b": 4.36, "c": 9.734, "beta": 102.48}, "sites": [["Ag", "2e", 0.0784, 0.25, 0.0772], ["La", "2e", 0.1764, 0.25, 0.7387], ["Sn", "2e", 0.6628, 0.25, 0.6546], ["Te", "2e", 0.0931, 0.25, 0.3746], ["Te", "2e", 0.5832, 0.25, 0.3354], ["Te", "2e", 0.7512, 0.25, 0.0018]], "relaxed_in": "r²SCAN+rVV10", "starting_structure": "a calculated one from the Alexandria database"}, "values": {"infrared_active_lines": 15, "strongest_line_cm-1": 107, "its_intensity_km_per_mol": 469, "total_intensity_km_per_mol": 1665, "highest_polar_longitudinal_frequency_cm-1": 151, "lines": [{"frequency_cm-1": 34, "symmetry": "Bu (⊥ b)", "relative_intensity": 0, "raman_active": false, "kinetic_energy": "Te 46%, Ag 40%"}, {"frequency_cm-1": 37, "symmetry": "Ag", "relative_intensity": null, "raman_active": true, "kinetic_energy": "Te 40%, Sn 36%, La 19%"}, {"frequency_cm-1": 43, "symmetry": "Bg", "relative_intensity": null, "raman_active": true, "kinetic_energy": "Te 44%, Sn 28%, La 27%"}, {"frequency_cm-1": 44, "symmetry": "Au (∥ b)", "relative_intensity": 0, "raman_active": false, "kinetic_energy": "Ag 46%, Te 36%, Sn 18%"}, {"frequency_cm-1": 45, "symmetry": "Ag", "relative_intensity": null, "raman_active": true, "kinetic_energy": "Te 43%, La 32%, Sn 21%"}, {"frequency_cm-1": 60, "symmetry": "Bu (⊥ b)", "relative_intensity": 7, "raman_active": false, "kinetic_energy": "Te 38%, Sn 37%, Ag 16%"}, {"frequency_cm-1": 62, "symmetry": "Bg", "relative_intensity": null, "raman_active": true, "kinetic_energy": "Sn 52%, Te 29%", "motion": "stretches Sn–Te"}, {"frequency_cm-1": 67, "symmetry": "Ag", "relative_intensity": null, "raman_active": true, "kinetic_energy": "Ag 38%, Te 29%, Sn 26%"}, {"frequency_cm-1": 67, "symmetry": "Au (∥ b)", "relative_intensity": 24, "raman_active": false, "kinetic_energy": "Sn 56%, La 19%", "motion": "stretches Sn–Te"}, {"frequency_cm-1": 69, "symmetry": "Bu (⊥ b)", "relative_intensity": 16, "raman_active": false, "kinetic_energy": "Ag 38%, Te 32%, Sn 17%"}, {"frequency_cm-1": 74, "symmetry": "Ag", "relative_intensity": null, "raman_active": true, "kinetic_energy": "Te 62%, La 18%, Ag 17%"}, {"frequency_cm-1": 83, "symmetry": "Bg", "relative_intensity": null, "raman_active": true, "kinetic_energy": "Te 67%, Sn 18%", "motion": "stretches Sn–Te"}, {"frequency_cm-1": 88, "symmetry": "Au (∥ b)", "relative_intensity": 3, "raman_active": false, "kinetic_energy": "Te 64%, Ag 27%", "motion": "stretches Ag–Te"}, {"frequency_cm-1": 89, "symmetry": "Ag", "relative_intensity": null, "raman_active": true, "kinetic_energy": "Te 45%, Ag 27%, Sn 20%", "motion": "stretches Sn–Te"}, {"frequency_cm-1": 93, "symmetry": "Ag", "relative_intensity": null, "raman_active": true, "kinetic_energy": "Ag 49%, Te 30%, Sn 20%", "motion": "stretches Sn–Te and Ag–Te"}, {"frequency_cm-1": 96, "symmetry": "Au (∥ b)", "relative_intensity": 0, "raman_active": false, "kinetic_energy": "Te 96%"}, {"frequency_cm-1": 97, "symmetry": "Bu (⊥ b)", "relative_intensity": 73, "raman_active": false, "kinetic_energy": "Te 46%, Sn 33%, La 19%", "motion": "stretches Sn–Te"}, {"frequency_cm-1": 98, "symmetry": "Bg", "relative_intensity": null, "raman_active": true, "kinetic_energy": "Te 98%"}, {"frequency_cm-1": 98, "symmetry": "Bu (⊥ b)", "relative_intensity": 44, "raman_active": false, "kinetic_energy": "Te 64%, La 21%"}, {"frequency_cm-1": 106, "symmetry": "Bu (⊥ b)", "relative_intensity": 65, "raman_active": false, "kinetic_energy": "Te 67%, La 16%", "motion": "stretches Sn–Te"}, {"frequency_cm-1": 107, "symmetry": "Bg", "relative_intensity": null, "raman_active": true, "kinetic_energy": "La 50%, Te 32%, Ag 17%"}, {"frequency_cm-1": 107, "symmetry": "Au (∥ b)", "relative_intensity": 100, "raman_active": false, "kinetic_energy": "La 59%, Te 38%"}, {"frequency_cm-1": 108, "symmetry": "Ag", "relative_intensity": null, "raman_active": true, "kinetic_energy": "Te 67%, Sn 17%", "motion": "stretches Sn–Te"}, {"frequency_cm-1": 114, "symmetry": "Ag", "relative_intensity": null, "raman_active": true, "kinetic_energy": "Te 46%, La 26%, Ag 25%"}, {"frequency_cm-1": 115, "symmetry": "Ag", "relative_intensity": null, "raman_active": true, "kinetic_energy": "Te 86%", "motion": "stretches Ag–Te"}, {"frequency_cm-1": 119, "symmetry": "Bu (⊥ b)", "relative_intensity": 2, "raman_active": false, "kinetic_energy": "Te 57%, Sn 20%", "motion": "stretches Ag–Te and Sn–Te"}, {"frequency_cm-1": 122, "symmetry": "Bu (⊥ b)", "relative_intensity": 6, "raman_active": false, "kinetic_energy": "Te 65%, La 24%"}, {"frequency_cm-1": 123, "symmetry": "Ag", "relative_intensity": null, "raman_active": true, "kinetic_energy": "Te 86%", "motion": "stretches Sn–Te"}, {"frequency_cm-1": 127, "symmetry": "Ag", "relative_intensity": null, "raman_active": true, "kinetic_energy": "La 43%, Te 36%, Sn 18%"}, {"frequency_cm-1": 127, "symmetry": "Bg", "relative_intensity": null, "raman_active": true, "kinetic_energy": "Ag 64%, Te 30%", "motion": "stretches Ag–Te"}, {"frequency_cm-1": 129, "symmetry": "Bu (⊥ b)", "relative_intensity": 12, "raman_active": false, "kinetic_energy": "Te 50%, La 29%"}, {"frequency_cm-1": 133, "symmetry": "Bu (⊥ b)", "relative_intensity": 1, "raman_active": false, "kinetic_energy": "Te 33%, Ag 26%, Sn 23%", "motion": "stretches Ag–Te"}, {"frequency_cm-1": 134, "symmetry": "Ag", "relative_intensity": null, "raman_active": true, "kinetic_energy": "La 32%, Te 32%, Ag 18%"}]}, "ground_state": {"method": "r²SCAN+rVV10", "program": "dft", "energy_above_hull_meV_per_atom": 41, "magnetic_order": "none"}, "notes_on_the_results": {"notes": ["The Born charges, as means over directions and each element's atoms, are 0.77 for Ag, 4.49 for La, 4.29 for Sn and −3.18 for Te. A line's dipole needn't follow from the mean Born charges, since their principal values run from 3.48 to 5.23 for La and from −4.22 to −1.40 for Te."]}, "run_times": {"this_property": ["r²SCAN+rVV10 finite-difference Γ-point phonons with their ground state (12 atoms, 72 k-points): 2.5 min on 16 vCPUs (AMD EPYC).", "r²SCAN DFPT permittivity and Born charges with their ground state (12 atoms, 72 k-points, 200-point k-mesh for the density and further k-points of its own for the field's response): 2.3 min on 16 vCPUs (AMD EPYC).", "Together these used 77 vCPU-minutes."]}}